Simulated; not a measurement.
{"formula": "NbPd2Cu", "space_group": "I4/mmm", "property": "optical response and colour of a metal", "method": {"name": "r²SCAN", "program": "dft", "known_error": "In our tests on 21 metals, its reflectance near 633 nm missed the measured one by 4 percentage points in the median, but by 19 to 28 in copper, TiN and AuAl₂, and in an earlier test by 38 in VN."}, "notes": ["The spectrum is that of independent particles, without local fields or spin–orbit coupling. The free electrons' damping isn't calculated, but taken as 0.1 eV. The transitions between bands are smeared by 0.1 eV, and their lifetimes, which would smooth peaks and dips, are left out.", "A reflectance is a flat surface's at normal incidence, and the colour is that of its mirror reflection in daylight. They and ε are means over polarisations. The film is free-standing and has that mean ε, and the sunlight is AM1.5G. The sphere is far smaller than the wavelength, and a value for a range is a mean over photon energy.", "r²SCAN puts the filled d bands of Cu too high, so any transitions from them begin too low, in a true metal by some tenths of an eV. These are the figures of the magnetic order that is given, and can change much with that order. The plasma energy and colour can be far off if the moments are false.", "The lowest plasmon is taken as the first energy at which ε₁ rises through zero with an ε₂ under 2, or under 5 if that zero is sharp. The strongest peak of energy loss can lie far higher. Over 8 eV ε₁ often grazes zero, so the plasmon can be many eV wide, and another zero could have counted. Its energy hasn't been tested against measurement."], "caution": "The crystal's structure or ground state is in some doubt; see the notes after the results.", "values": {"unscreened_plasma_energy_of_free_electrons_eV": 3.28, "least_unscreened_plasma_energy_over_polarisations_eV": 2.75, "polarisation_of_plasmon_and_onset": "across c", "lowest_plasmon_eV": 21.77, "interband_onset_eV": null, "reflectance_percent": {"450 nm": 53, "550 nm": 54, "633 nm": 54, "650 nm": 54}, "permittivity_at_633_nm": {"ε1": 10, "ε2": 27}, "interband_ε2": {"0.5 eV": 43, "0.75 eV": 42, "1 eV": 32, "1.25 eV": 26, "1.5 eV": 24, "2 eV": 27, "3 eV": 23, "5 eV": 8.0}, "colour_CIELAB": {"L*": 79, "a*": 0, "b*": 1, "C*": 1}, "sunlight_absorbed_by_an_opaque_piece_percent": 45, "daylight_through_a_10_nm_film_percent": 17, "width_of_hyperbolic_range_eV": 0.0, "absorption_of_a_small_sphere_in_water_um2_per_um3": {"400 to 700 nm": 9.1, "700 to 1350 nm": 4.0}, "mean_interband_ε2_from_800_to_2500_nm": 33}, "structure": {"cell": {"a": 3.873, "c": 7.786}, "sites": [["Nb", "2a", 0, 0, 0], ["Pd", "4d", 0, 0.5, 0.25], ["Cu", "2b", 0, 0, 0.5]], "relaxed_in": "r²SCAN", "starting_structure": "a calculated one from the Alexandria database"}, "ground_state": {"method": "r²SCAN", "program": "dft", "energy_above_hull_meV_per_atom": 40, "magnetic_order": "ferromagnetic", "kind_of_order_is_decided_in_this_method": false}, "notes_on_the_results": {"notes": ["The free electrons' plasma energy is 3.28 eV (3.5 across c and 2.7 along c). The plasmon is given for light polarised across c, where the crystal conducts best. That polarisation's ε₁ first rises through zero at 0.44 eV, but with an ε₂ of 51 that is too damped to count as a plasmon. The lowest zero that is sharp, or has little loss, is the plasmon at 21.77 eV.", "For light polarised across c, the ε₂ of the transitions between bands is already over 1 at 0.3 eV, the lowest energy that is looked at, so no onset is given. A clear window, in which it stays under 1 just above the plasmon, is looked for only where the plasmon lies under 5 eV.", "At 633 nm, depending on the polarisation, it reflects 57% across c and 49% along c, a contrast of 9 points by the unrounded values.", "The absorption of a small sphere of it in water has no strong, clear peak between 0.5 and 5 eV, but rises to 58 μm² per μm³ by 5 eV. The sphere's plasmon needs ε₁ near −3.5 and a small ε₂.", "From 3.07 eV to 3.90 eV, ε₁ is negative for one polarisation and positive for another, and that is the widest of several such stretches. But to count as hyperbolic it has to be larger in size than ε₂ in both, and no such range is 0.05 eV wide. Within that stretch it comes nearest at 3.80 eV, where ε is −3.9 + 19i across c and 5.9 + 27i along c.", "The remaining notes are on the crystal's structure and ground state.", "DFT often gives a metal weak moments that the real one lacks, so this one's may not be real."]}, "run_times": {"this_property": ["r²SCAN single point with independent-particle optics (4 atoms, 3,456 k-points, 69 bands, k·p interpolation between the k-points, spin-polarised): 2.9 min on 4 vCPUs (AMD EPYC)."]}}